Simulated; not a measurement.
{"formula": "Y7Rh2Pd2", "space_group": "Imm2", "property": "plasma frequency and Fermi velocity", "method": {"name": "r²SCAN", "program": "The DFT code and BoltzTraP2 26.3.1", "known_error": "In our tests on 28 metals, its plasma frequencies missed the measured ones by 13% in the median and were mostly too high, most of all in the magnets Fe and FeSn, at 1.7 and 2.6 times the measured."}, "notes": ["BoltzTraP2 interpolated the bands from 144 irreducible k-points. The sums over the Fermi surface are at 300 K, without spin–orbit coupling. The plasma frequency is Drude's, unscreened. All electrons are taken to have one mean free path λ, which isn't calculated. Correlations that make electrons heavier are left out.", "These are the figures of the magnetic order that is given, and can change much with that order.", "The remaining notes are on the crystal's structure and ground state.", "r²SCAN can give a metal moments that are too large, or that the real one lacks, and can choose the wrong order."], "caution": "The crystal's structure or ground state is in some doubt; see the notes after the results.", "values": {"plasma_frequency_eV": 1.7, "rms_fermi_velocity_1e5_m_per_s": 1.91, "resistivity_times_mean_free_path_1e-16_ohm_m2": 35.7, "lowest_plasma_frequency_eV": 1.47, "highest_plasma_frequency_eV": 1.91, "resistivity_times_mean_free_path_along_best_axis_1e-16_ohm_m2": 26.9, "resistivity_times_mean_free_path_along_worst_axis_1e-16_ohm_m2": 50.2, "spin_polarisation_of_current_percent": -12}, "structure": {"cell": {"a": 3.839, "b": 15.24, "c": 9.413}, "sites": [["Y", "2a", 0, 0, 0], ["Y", "4d", 0, 0.1171, 0.3894], ["Y", "4d", 0, 0.3091, 0.5976], ["Y", "4d", 0, 0.3726, 0.2365], ["Rh", "4d", 0, 0.2392, 0.8914], ["Pd", "2a", 0, 0, 0.635], ["Pd", "2b", 0, 0.5, 0.7265]], "relaxed_in": "r²SCAN", "starting_structure": "a calculated one from the Alexandria database"}, "ground_state": {"method": "r²SCAN", "program": "dft", "energy_above_hull_meV_per_atom": 49, "magnetic_order": "ferromagnetic", "kind_of_order_is_decided_in_this_method": false}, "notes_on_the_results": {"notes": ["The plasma frequency is 1.91 eV along a, 1.69 along b and 1.47 along c, with a root mean square of 1.70.", "The resistivity times λ is 26.9 × 10⁻¹⁶ Ω m² along a, 37.2 along b and 50.2 along c, with a harmonic mean of 35.7.", "The mean plasma frequency is 1.13 eV for the majority spin and 1.27 eV for the minority spin, which add in squares. In these sums the two spins have 0.42 and 0.34 states per eV and atom, with root-mean-square velocities of 1.71 and 2.14 × 10⁵ m/s. With one relaxation time, the current's spin polarisation is 12%, in favour of the minority spin.", "The remaining notes are on the crystal's structure and ground state.", "The magnetic order is undecided, since a rougher run with opposed spins, which are slight within the atomic spheres, ended near or below parallel spins and wasn't followed up."]}, "run_times": {"this_property": ["r²SCAN single point with band energies, 3 runs (11 atoms, 320 k-points, spin-polarised): from 74 s (bands at 60 k-points) to 1.9 min (bands at 320 k-points) on 16 vCPUs (AMD EPYC), summing to 4.7 min.", "BoltzTraP2, band interpolation and Boltzmann transport, 2 runs (11 atoms): 5 s (15 bands, 60 irreducible k-points) and 5 s (17 bands, 144 irreducible k-points) on 4 vCPUs (AMD EPYC).", "Together these used 75 vCPU-minutes."]}}